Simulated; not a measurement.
{"formula": "Au7Al5", "space_group": "C2/m", "property": "Mössbauer parameters", "of": {"nucleus": "197Au"}, "method": {"name": "r²SCAN", "program": "dft", "known_error": "Those of linear gold(I) were 11 to 38% too small, and those of square-planar gold(III) up to 1.9 mm/s off, most of all where the measured one is near zero."}, "notes": ["Spin–orbit coupling is left out, which can move the gradients at and beside Au. In our tests it moved some heavy elements' by next to nothing, and Bi's in Bi₂Se₃ by over half.", "Where the asymmetry is near 1, the signs and Vzz's axis say little.", "The line was fitted to shifts from −1.47 to +2.45 mm/s, so one outside that range may be further off."], "caution": "Some of these results are doubtful; see the notes after them.", "structure": {"cell": {"a": 13.238, "b": 3.368, "c": 10.653, "beta": 122}, "sites": [["Au", "2a", 0, 0, 0], ["Au", "4i", 0.1491, 0, 0.7836], ["Au", "4i", 0.1753, 0, 0.537], ["Au", "4i", 0.4464, 0, 0.7195], ["Al", "2d", 0, 0.5, 0.5], ["Al", "4i", 0.2053, 0, 0.2446], ["Al", "4i", 0.3532, 0, 0.0228]], "relaxed_in": "r²SCAN", "starting_structure": "a calculated one from the Alexandria database"}, "values": {"sites": {"Au1": {"isomer_shift_mm_per_s": null, "quadrupole_splitting_mm_per_s": -3.86, "Vzz_1e21_V_per_m2": -36.3, "asymmetry": 0.14, "Vzz_axis": "at 28° to its shortest bond (to Al)"}, "Au2": {"isomer_shift_mm_per_s": null, "quadrupole_splitting_mm_per_s": -1.43, "Vzz_1e21_V_per_m2": -12.0, "asymmetry": 0.9, "Vzz_axis": "at 46° to its shortest bond (to Al)"}, "Au3": {"isomer_shift_mm_per_s": null, "quadrupole_splitting_mm_per_s": -1.08, "Vzz_1e21_V_per_m2": -8.97, "asymmetry": 0.95, "Vzz_axis": "along c (towards a neighbouring Au)"}, "Au4": {"isomer_shift_mm_per_s": null, "quadrupole_splitting_mm_per_s": -1.01, "Vzz_1e21_V_per_m2": -8.81, "asymmetry": 0.73, "Vzz_axis": "at 24° to its shortest bond (to Al)"}}}, "ground_state": {"method": "r²SCAN", "program": "dft", "energy_above_hull_meV_per_atom": 64, "magnetic_order": "none"}, "notes_on_the_results": {"notes": ["The parameters are for atoms at rest. Velocities are for the γ ray of 77.3 keV. The splitting has the sign of eQVzz, for the ground level's tabulated quadrupole moment Q of +547 mb (Stone, IAEA, INDC(NDS)-0833, 2021). A site's number counts its element's sites in the structure's order.", "At Au1 the isomer shift comes out as +4.35 mm/s.", "At Au2 the isomer shift comes out as +3.83 mm/s.", "At Au3 the isomer shift comes out as +2.27 mm/s.", "At Au3, a coarser mesh of k-points changes the quadrupole splitting by 0.06 mm/s.", "At Au4 the isomer shift comes out as +1.65 mm/s.", "By Löwdin's projections in the DFT code, Au1's d orbitals hold 9.58 electrons, and dxy + dx²−y² − (dxz + dyz)/2 − dz² is +0.07, with z along the axis of Vzz; Au2's d orbitals hold 9.59 electrons, and dxy + dx²−y² − (dxz + dyz)/2 − dz² is +0.02, with z along the axis of Vzz; Au3's d orbitals hold 9.63 electrons, and dxy + dx²−y² − (dxz + dyz)/2 − dz² is −0.01, with z along the axis of Vzz. These counts move charge from anions to cations, so they compare only between sites with like neighbours, and to about 0.03 electron. A positive imbalance makes Vzz more positive, but uneven p orbitals, which aren't counted, often outweigh it.", "The isomer shift is against a source in Pt, from the density at the nucleus by a straight line that is fitted to the measured shifts of 12 sites. It misses those by nearly a fifth of their range, so the shift isn't given as a value."]}, "run_times": {"this_property": ["r²SCAN single point with electric field gradients (12 atoms, 960 k-points): 3.2 min on 4 vCPUs (Intel Xeon).", "r²SCAN single point with electric field gradients on a coarser k-mesh as a check (12 atoms, 450 k-points): 38 s on 4 vCPUs (Intel Xeon).", "r²SCAN single point (12 atoms, 450 k-points): 15 s on 16 vCPUs (AMD EPYC).", "Together these used 19 vCPU-minutes."]}}